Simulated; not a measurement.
{"formula": "Ba4HfTi3O12", "space_group": "I4mm", "property": "band gap under pressure", "method": {"name": "r²SCAN, from cells of slightly less and more volume with the shape and atoms relaxed, at 0 K", "program": "dft", "known_error": "In our tests of r²SCAN on nine mostly stiff crystals without moments, the gap's dE/d ln V was on average 1.0 eV from the measured one and its dE/dP 7 meV per GPa, though a soft crystal's error per GPa can be many times that."}, "notes": ["The slopes leave out spin–orbit coupling, which can change them.", "The remaining notes are on the crystal's structure and ground state.", "The gap in r²SCAN is typically 20 to 30% too narrow, by our tests."], "caution": "Some of these results are doubtful; see the notes after them.", "structure": {"cell": {"a": 8.061, "c": 8.185}, "sites": [["Ba", "8c", 0.2493, 0.2493, 0], ["Hf", "2a", 0, 0, 0.2527], ["Ti", "2a", 0, 0, 0.7507], ["Ti", "4b", 0, 0.5, 0.2377], ["O", "2a", 0, 0, 0.0001], ["O", "2a", 0, 0, 0.5129], ["O", "4b", 0, 0.5, 0.0154], ["O", "8d", 0.2496, 0, 0.7557], ["O", "8d", 0.2574, 0, 0.2584]], "relaxed_in": "r²SCAN", "starting_structure": "an ordered model of a disordered alloy, made by putting other elements into a structure from the Materials Project or the Crystallography Open Database and relaxing it with the learned potential PET-OMat"}, "values": {"gap_slope_with_pressure_meV_per_GPa": 12.3, "gap_slope_with_log_volume_eV": -1.85, "least_direct_gap_slope_with_log_volume_eV": null, "hydrostatic_bulk_modulus_GPa": 151}, "ground_state": {"method": "r²SCAN", "program": "dft", "energy_above_hull_meV_per_atom": 8, "band_gap_eV": 2.5, "band_gap_with_spin_orbit_eV": 2.5, "magnetic_order": "none"}, "notes_on_the_results": {"notes": ["With 2% less and more volume (steps of 0.02 in ln V), and the shape and atoms relaxed, the pressure changes by +3.24 and −2.80 GPa, which is a bulk modulus of 151 GPa. Each 1% of volume changes a by 0.25% and c by 0.50%.", "The r²SCAN gap changes by +39 meV when squeezed and by −35 meV when stretched, so dE/d ln V is −1.85 eV and dE/dP is 12.3 meV per GPa.", "The least direct gap is given no slope, since the cell folds the bands of a smaller one.", "A small strain leads to a lower energy, so the structure may be unstable, and these results are for it with its symmetry kept."]}, "run_times": {"this_property": ["r²SCAN relaxation in a fixed cell, 7 runs (20 atoms, 192 k-points): from 11 s (1 step) to 39 s (6 steps) on 16 vCPUs (AMD EPYC), summing to 3.4 min.", "r²SCAN single point with band energies, 3 runs (20 atoms, 32 k-points): from 25 s (bands at 13 k-points) to 32 s (bands at 28 k-points) on 4 vCPUs (Intel Xeon), summing to 82 s.", "Together these used 60 vCPU-minutes."]}}